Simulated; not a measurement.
{"formula": "MgInSi", "space_group": "P2_1/m", "property": "orbital make-up of the electronic states", "method": {"name": "r²SCAN, with Löwdin's projections of the states", "program": "our DFT code", "known_error": "In our tests on 61 crystals, our DFT code and VASP agreed within 0.05 eV on a centre and 1 point on a share nine times in ten, but another choice of orbitals often changes a share by 10 to 60% of itself, and typically moves a centre by 0.1 eV, or by 0.3 for an early metal's d and 0.7 for a metal's p."}, "notes": ["Our DFT code projects the states on free atoms' orbitals, made orthogonal by Löwdin's method, and our own script averages over energy, so counts and shares are approximate.", "A shell's centre is the mean energy of the middle 80% of its filled states, over all its element's atoms, and its marks are the means around their 10% and 90% points. Its count includes its share of the bonds, so a formally empty shell has one too.", "Energies are from the Fermi level, and states are counted down to −17 eV. A shell may have gaps between its marks, so its centre is a mean and needn't be a level. Weight in a distant band can pull a mark far out, and the centre too.", "Densities of states are of both spins, and are converged to about 5%, except beside narrow peaks and in dips. Those at the Fermi level are averaged over about 0.1 eV, so beside a steep edge they take in its tail.", "The rest of the states lies in shells that aren't named, such as most elements' outer s, or in no orbital, as between the atoms. Most metals' empty p shells aren't projected on, so their neighbours' counts and shares take in part of that weight.", "These states are calculated without spin–orbit coupling, which would split In 5p."], "values": {"filled_shells": {"In 5s": {"electrons_per_atom": 1.3, "centre_eV": -5.32, "lower_mark_eV": -8.5, "upper_mark_eV": -1.5}, "In 5p": {"electrons_per_atom": 2.2, "centre_eV": -3.23, "lower_mark_eV": -7.7, "upper_mark_eV": -0.7}, "Si 3p": {"electrons_per_atom": 3.3, "centre_eV": -3.69, "lower_mark_eV": -7.8, "upper_mark_eV": -1.3}}, "states_at_the_fermi_level_per_eV_per_atom": 0.26, "mean_states_per_eV_per_atom_in_ranges_from_the_fermi_level": {"−1.5 to 0 eV": 0.29, "−0.3 to 0 eV": 0.23, "0 to 0.3 eV": 0.24, "0 to 1.5 eV": 0.34}, "shares_at_the_fermi_level_percent": {"In 5p": 43, "Si 3p": 18, "In 5s": 11, "the rest": 27}, "states_at_the_fermi_level_per_eV_per_atom_of_its_element": {"In 5s": 0.091, "In 5p": 0.35, "Si 3p": 0.14}}, "structure": {"cell": {"a": 5.261, "b": 3.689, "c": 6.979, "beta": 103.39}, "sites": [["Mg", "2e", 0.1692, 0.25, 0.1853], ["In", "2e", 0.7427, 0.25, 0.4624], ["Si", "2e", 0.6355, 0.25, 0.0644]], "relaxed_in": "r²SCAN", "starting_structure": "a calculated one from the Alexandria database"}, "ground_state": {"method": "r²SCAN", "program": "our DFT code", "energy_above_hull_meV_per_atom": 81, "magnetic_order": "none"}, "notes_on_the_results": {"notes": ["Within 1.5 eV of the Fermi level the density of states, per eV and atom and averaged over about 0.1 eV, is highest (0.46) at the upper end of that range. Within 1.5 eV of the Fermi level it is lowest (0.21) at +0.30 eV."]}, "run_times": {"this_property": ["Our DFT code, r²SCAN single point with density of states (6 atoms, 420 k-points, 2,340-point k-mesh for the density of states): 21 s on 16 vCPUs (AMD EPYC)."]}}